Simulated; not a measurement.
{"formula": "Zr2Co12P7", "space_group": "P-6", "property": "Bader charges", "method": {"name": "r²SCAN, with Bader's analysis of the density", "program": "our DFT code", "known_error": "In our tests on over 100 crystals, our DFT code's and VASP's mean charges of an element differed by 0.01 e in the median, and by about 0.3 e at most, in perchlorates, where our DFT code's match a calculation with all the electrons."}, "notes": ["Sites are numbered by element in the order of the structure's list, and are given only where an element's atoms differ by 0.05 e or more.", "A Bader charge is not an oxidation state: in a salt it's usually smaller, and in an alloy it also counts how the atoms share the space.", "Our own script averages the atoms' charges, and gives any maximum of the density on a bond between two like atoms of a non-metal or metalloid to those atoms.", "Electrons between the atoms, as in an electride, count as an atom's unless the density has a maximum there.", "The remaining notes are on the crystal's structure and ground state.", "r²SCAN can give a metal moments that are too large, or that the real one lacks, and can choose the wrong order."], "structure": {"cell": {"a": 8.836, "c": 3.546}, "sites": [["Zr", "1a", 0, 0, 0], ["Zr", "1d", "1/3", "2/3", 0.5], ["Co", "3j", 0.1027, 0.3958, 0], ["Co", "3j", 0.3921, 0.2136, 0], ["Co", "3k", 0.0507, 0.7698, 0.5], ["Co", "3k", 0.5348, 0.1003, 0.5], ["P", "1e", "2/3", "1/3", 0], ["P", "3j", 0.0775, 0.6281, 0], ["P", "3k", 0.2588, 0.0419, 0.5]], "relaxed_in": "r²SCAN", "starting_structure": "a calculated one from the Materials Project"}, "values": {"mean_charges_e": {"Zr": 1.76, "Co": 0.11, "P": -0.68}, "charges_of_unlike_sites_e": {"Co1": -0.01, "Co2": 0.05, "Co3": -0.02, "Co4": 0.41, "P1": -0.44, "P2": -0.71, "P3": -0.74}, "mean_basin_volumes_Å3": {"Zr": 12.5, "Co": 10.1, "P": 13.4}}, "ground_state": {"method": "r²SCAN", "program": "our DFT code", "energy_above_hull_meV_per_atom": 0, "magnetic_order": "ferromagnetic"}, "run_times": {"this_property": ["Our DFT code, r²SCAN single point with Bader charges (21 atoms, 504 k-points, spin-polarised): 2.0 min on 16 vCPUs (AMD EPYC)."]}}